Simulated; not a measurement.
{"formula": "Na5Nd4Si4O16F", "space_group": "I-4", "property": "point defect", "of": {"defect": "P on Si's site"}, "method": {"name": "HSE06 supercell at one k-point, with the atoms held where r²SCAN left them after a search in PBEsol, and corrected for its size", "program": "VASP 6.6.1, with our DFT code for the band gap and the permittivities, and pydefect 0.10.1 for the correction"}, "notes": ["Charges from +1 to −1 were calculated, in a supercell of 90 atoms whose images lie 11.8 Å apart. There, at one mean-value k-point, away from Γ, VASP relaxed twelve defect structures with PBEsol, and then, with r²SCAN, the best at each charge that the defect held. A relaxation stops, often at its first step in the second functional, once it is predicted to gain under 4 meV more in the first or 8 meV in the second, and that gain is counted. One that runs out of steps may have up to 50 meV left. The size correction (after Kumagai and Oba) uses a static permittivity of 10.3 to 16.3 by axis.", "Only the nearest neighbours are listed, so longer bonds may be left out.", "The remaining notes are on the crystal's structure and ground state.", "Nd is calculated as trivalent, with its 4f electrons held in the core, so their moment and levels are left out. Its PAW file is pslibrary's, regenerated with an added f projector that was set by agreement with VASP.", "The gap in r²SCAN is usually too narrow, but the 4f levels that are left out, above all Pr's and Tb's, can really lie inside a wide gap, and make the real one narrower still."], "caution": "Some of these results are doubtful; see the notes after them.", "structure": {"cell": {"a": 11.922, "c": 5.483}, "sites": [["Na", "2a", 0, 0, 0], ["Na", "8g", 0.0887, 0.3944, 0.4849], ["Nd", "8g", 0.1171, 0.8159, 0.4788], ["Si", "8g", 0.1016, 0.2476, 0.9905], ["O", "8g", 0.0362, 0.2155, 0.7396], ["O", "8g", 0.0464, 0.184, 0.2231], ["O", "8g", 0.106, 0.3835, 0.0293], ["O", "8g", 0.2021, 0.7697, 0.0532], ["F", "2b", 0, 0, 0.5]], "relaxed_in": "r²SCAN", "starting_structure": "a calculated one from the Materials Project"}, "values": {"host_band_gap_eV": 6.32, "stable_charges": null, "transition_levels": [{"charges": "+1/-1", "above_valence_band_eV": null, "below_conduction_band_eV": null}]}, "ground_state": {"method": "r²SCAN", "program": "our DFT code", "energy_above_hull_meV_per_atom": 0, "magnetic_order_without_4f_moments": "none"}, "notes_on_the_results": {"notes": ["VASP then ran HSE06 on three of the defect's structures and on the perfect cell, with the atoms held. Those are the states that were stable in r²SCAN or might become so, and the hybrid hasn't tested any other charge. The valence-band top is the perfect cell's highest level, moved by r²SCAN's step from its k-point to the true top, and the gap of 6.3 eV is HSE06's by our DFT code. The 4f electrons of Nd are held in the core, so any band edge, level or trapping that they would bring is left out.", "As the Fermi level rises through the gap, the defect's charge seems to go from +1 to −1. (+1/−1) isn't settled: at a charge of 0, the study in r²SCAN, with self-interaction taken out, traps its electron, and the hybrid binds it less than that study does, and by under 0.6 eV if at all, on a structure from that study. Whatever that state's energy, the charges +1 and −1 cross 5.61 eV above the valence-band top and 0.71 eV below the conduction-band bottom, so the donor level is at least that deep. The charge of −1 may not be stable at all, since the state at a charge of 0 may lie lower.", "Counting from the valence-band top, the study from r²SCAN's energies, in the same gap, has (+1/0) at 5.47 eV; (0/−1) at 5.56 eV. That study's energy at a charge of 0 isn't plain r²SCAN's, whose self-interaction tends to spread a carrier. The trapped electron's energy is taken from its orbital, as calculated in the same structure without that carrier. Not all of that study's levels are settled.", "At a charge of +1, it has 4 O at 1.54 Å, where Si had 4 O at 1.63 Å. At a charge of −1, it has 3 O at 1.55 to 1.62 Å, where Si had 4 O at 1.63 Å (of which 1 O is now 2.75 Å away), and lies 0.5 Å off the site, and 2 O atoms have moved 0.7 to 0.9 Å off their sites.", "With self-interaction taken out, the study in r²SCAN traps an electron 0.85 eV from the conduction-band bottom, at a charge of 0. Methods can differ by half an eV or more on such a carrier, even on one structure.", "These further numbers aren't settled. A state at a charge of 0 isn't counted, since a carrier is bound less than in r²SCAN with its self-interaction taken out. If it is counted, then by HSE06's own states, at +1, 0 and −1, (+1/0) lies 0.28 eV inside the conduction band.", "HSE06 often makes so wide a gap too narrow, by a few tenths of an eV or, in the widest, by over 2 eV, so levels may lie further from one edge or both than is given, and one just inside the true gap may be missed."], "on_the_method": {"known_error": "Twenty donors' levels were 0.13 eV from measured ones on average, but the eight deeper than 0.1 eV were 0.3 off and the worst 1.2."}}, "run_times": {"this_property": ["Our DFT code, r²SCAN single point (30 atoms, 24 k-points): 17 s on 4 vCPUs (AMD EPYC).", "Our DFT code, HSE06 single point with band energies (30 atoms, 24 k-points, bands at 1 k-point): 2.0 min on 16 vCPUs (AMD EPYC).", "Our DFT code, r²SCAN single point with band energies (30 atoms, 81 k-points, bands at 4 k-points): 13 s on 16 vCPUs (AMD EPYC).", "Our DFT code, r²SCAN DFPT Γ-point phonons, permittivity and Born charges with their ground state (30 atoms, 24 k-points): 16 min on 16 vCPUs (AMD EPYC).", "pydefect, finite-size charge corrections, 20 runs: 2 to 3 s each on 4 vCPUs (AMD EPYC), summing to 49 s.", "Its runs, timed or not, include those on the perfect crystal, and the semilocal search for the defect's structures."]}}